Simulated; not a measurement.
{"fragment": "SiCl3N(CH3)2", "formula": "SiC2H6NCl3", "face": "CsCl-type RuSi(110)", "about": "Part of a network of reactions for the thermal atomic layer deposition of RuSi on itself. The slab was cut from the crystal at rev-vdW-DF2's lattice (a = 2.931 Å), and is 6.3 Å thick, with its lowest 50% of atoms held and Ru and Si outermost. In rev-vdW-DF2 it had the lowest surface energy of 8 endings of 5 low-index faces that aren't polar, each in its smallest cell, at chemical potentials midway between those of the film's equilibria with its two neighbouring solids. In rev-vdW-DF2's tests of this slab with Cl, CO and an adatom, a finer k-mesh than the energies' moved an energy of adsorption by up to 0.03 eV (1.5%), a wider cell (where the site was the same) by 0.02 eV (1.1%), and more held layers by 0.04 eV (2.2%), where the percentages are of those energies' mean size. The film is taken to be this form of the crystal, though it may grow in another, or be amorphous.", "method": "Plane-wave PAW DFT. rev-vdW-DF2 made the structures and vibrations, from starts that learned potentials proposed, and r²SCAN+rVV10, optB88-vdW and RPBE are single points on those structures. optB88-vdW is close kin to rev-vdW-DF2, so their agreement shows little, and RPBE has no dispersion, so it binds large fragments too weakly. A star marks what is adsorbed. Each fragment is alone in its cell on a clean face, where a film that grows is crowded and rough. Energies are electronic, with no zero-point energy unless they say so. The slab is Ru32Si32, with its lowest 32 atoms held, in a cell of 0.97 nm² by 25 Å, with a dipole correction. Its k-mesh is 2×2 shifted for structures and 3×3 for energies, which are extrapolated from a Gaussian smearing of 0.2 eV. Each energy had a search for lower electronic states. rev-vdW-DF2's also tested for a magnet, and the other methods have spin only where it found one. Free molecules and solids were relaxed in rev-vdW-DF2 too, in cells and meshes of their own, and each method has one cutoff for them and the slab. Atoms count as bonded within 1.22 times the sum of their covalent radii plus 0.1 Å, and hollows of different stacking aren't told apart. Wavenumbers are with the slab held still, so by the reduced mass the stretch of a bond to one of its atoms is too low, by up to about half where that atom is much the lighter.", "search": "The learned potential PET-MAD relaxed 112 starts, which were made by bringing the free molecule down onto the face, so a form that lies behind a barrier isn't among them. It then tried 96 changes to the lowest. Another learned potential relaxed 144 more starts. DFT relaxed 5 of the proposed structures.", "known_errors": ["Against 9 binding energies of H, O and small molecules on Ru, Rh and Ir, derived from measurements, the mean absolute error was 0.33 eV (29% of the mean size) in rev-vdW-DF2, 0.49 (43%) in r²SCAN+rVV10, 0.33 (29%) in optB88-vdW and 0.29 (25%) in RPBE. In rev-vdW-DF2, all of them were too strong. RPBE's error is mostly that of NH₃ and two alkanes, which it binds too weakly or not at all. In rev-vdW-DF2, 7 differences between them of over 0.2 eV (0.61 on average) were 25% off, and 100% had the right sign. So rev-vdW-DF2 missed our pass mark (0.2 eV and 25%, with differences under 50% off and 85% right in sign). Trends between faces are barely tested. No measured case had a halogen, a precursor or a large ligand, or was on Mo or a compound.", "A random 75 early fragments were searched again, about three times as hard and from another seed. In rev-vdW-DF2 that found a state over 0.1 eV lower (3% of a mean formation energy) in 6 of them, by at most 0.8 eV. The larger ones among them had had about 50 to 65 starts on PET-MAD, where later ones have 112."], "adsorption_energy_eV": {"reaction": "SiCl3N(CH3)2(g) → SiCl3N(CH3)2*", "rev-vdW-DF2": -0.73, "r²SCAN+rVV10": -0.9, "optB88-vdW": -0.82, "RPBE": 0.62, "range": "1.52 eV, 198% of their mean size (0.17 eV without RPBE)", "signs": "differ, but only by RPBE's"}, "formation_energy_eV": {"reaction": "2 CH4(g) + NH3(g) + SiH4(g) + 3 HCl(g) → SiCl3N(CH3)2* + 6 H2(g)", "rev-vdW-DF2": -1.82, "r²SCAN+rVV10": -1.91, "optB88-vdW": -2.04, "RPBE": 0.43, "range": "2.47 eV, 159% of their mean size (0.22 eV without RPBE)", "signs": "differ, but only by RPBE's"}, "desorption": {"about": "Whole, by detailed balance with an ideal gas, assuming that every collision sticks with no barrier, on 15 sites a nm². It may react sooner. The adsorbate's atoms vibrate harmonically on a rigid slab, with imaginary modes and those under 50 cm⁻¹ raised to that, which understates the entropy of what is loosely bound.", "°C": [200, 300, 400], "rev-vdW-DF2_zero_point_change_on_adsorbing_eV": 0.01, "free_energy_of_adsorption_at_10_Pa_eV": {"rev-vdW-DF2": [0.61, 0.87, 1.14], "r²SCAN+rVV10": [0.44, 0.71, 0.97], "optB88-vdW": [0.52, 0.78, 1.05]}, "log10_rate_constant_per_s": {"rev-vdW-DF2": [10.2, 11.4, 12.2], "r²SCAN+rVV10": [8.5, 9.9, 11.0], "optB88-vdW": [9.3, 10.6, 11.5], "range": [1.7, 1.5, 1.2]}, "unbound_at_this_structure_or_too_weakly_bound_for_a_rate_in": ["RPBE"]}, "in_rev-vdW-DF2": {"bonded": "Cl to 1 Ru (×2)", "bonds_to_the_slab_Å": {"Cl11–Ru(s)": [2.81], "Cl12–Ru(s)": [2.8]}, "own_bonds_Å": {"C1–N5": 1.46, "N5–C6": 1.46, "N5–Si10": 1.69, "Si10–Cl11": 2.07, "Si10–Cl12": 2.07, "Si10–Cl13": 2.06}, "bader_charge_e": -0.01, "bader_charges_e": {"C1": 0.33, "N5": -1.49, "C6": 0.33, "Si10": 2.9, "Cl11": -0.72, "Cl12": -0.72, "Cl13": -0.73}, "work_function_eV": {"clean": 5.14, "with_it": 4.29}, "d_band_centre_of_the_bonded_atoms_when_clean_eV": -1.33, "largest_move_of_a_slab_atom_Å": 0.07, "wavenumbers_cm-1": "30 32 44 54 56 60 100 120 147 168 186 203 206 215 303 313 343 428 540 552 705 981 1051 1074 1121 1139 1275 1394 1414 1420 1429 1436 1458 2868 2872 2925 2930 3025 3026", "poses_and_their_eV_above_it_on_the_structures_mesh": [["Cl to 1 Ru (×2)", 0.0], ["Cl to 1 Ru", 0.07], ["Cl to 1 Ru", 0.09]], "structure_Å": "C1 0.00 0.00 3.46; H2 0.64 -0.43 2.67; H3 0.43 -0.25 4.44; H4 0.01 1.09 3.33; N5 -1.36 -0.53 3.32; C6 -1.41 -1.99 3.46; H7 -1.03 -2.31 4.44; H8 -0.79 -2.45 2.67; H9 -2.43 -2.36 3.33; Si10 -2.72 0.43 3.57; Cl11 -2.44 2.29 2.72; Cl12 -4.38 -0.45 2.71; Cl13 -3.21 0.78 5.54; Ru(s) -2.45 2.05 -0.08; Ru(s) -4.15 -0.36 -0.08"}, "run_times": ["a search for a fragment's poses with the learned potential PET-MAD (77 atoms): 741 s on 16 vCPUs (Intel Xeon).", "relaxations with a learned potential, and not DFT (77 atoms): 31 s on one shared H100.", "rev-vdW-DF2 relaxation of a slab, 6 runs (64 to 77 atoms): 22 to 1,842 s each on 16 vCPUs (AMD EPYC, Intel Xeon).", "rev-vdW-DF2 single point on a slab, with a search for lower electronic states, 4 runs (64 to 77 atoms): 13 to 633 s each on 16 vCPUs (AMD EPYC, Intel Xeon).", "r²SCAN+rVV10 single point on a slab, with a search for lower electronic states, 2 runs (64 to 77 atoms): 79 to 383 s each on 16 vCPUs (AMD EPYC, Intel Xeon).", "optB88-vdW single point on a slab, with a search for lower electronic states, 2 runs (64 to 77 atoms): 22 to 52 s each on 16 vCPUs (AMD EPYC, Intel Xeon).", "RPBE single point on a slab, with a search for lower electronic states, 2 runs (64 to 77 atoms): 19 to 108 s each on 16 vCPUs (AMD EPYC, Intel Xeon).", "rev-vdW-DF2 force constants of an adsorbate by finite differences in the DFT code, 3 runs (77 atoms): 278 to 695 s each on 16 vCPUs (AMD EPYC, Intel Xeon)."]}